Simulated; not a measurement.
{"formula": "Fe5ZnAl2", "space_group": "I4/mmm", "property": "magnetic ground state among collinear orders", "method": {"name": "r²SCAN", "program": "dft", "known_error": "On metals of V to Ni other than oxides and halides in our tests, it told rightly whether a magnet has a net moment or is an antiferromagnet in 82 of 96, made strong magnets' net moments 14% too large on average, and gave moments to 13 of 22 that have no magnetic order. Its competing phases and elements may have used any of our builds. Put on one zero, their energies agreed within 0.13 meV per atom in nine of ten, but about one magnetic run in fifty ended in another state."}, "notes": ["The moments are spins alone, and a site's is that within a sphere whose radius is about 0.4 of its atom's shortest bond.", "A label such as Fe1 counts that element's sites, in the structure's order.", "Moments that are too large can reverse the polarisation's sign, as they do in iron.", "r²SCAN puts the magnetic metals Cr, Fe and Co too low in energy beside many of their compounds, so one that has been made can seem unstable, most of all where that element is among its competing phases.", "In our tests r²SCAN made most magnetic metals' net moments too large, a few by over half. A weak moment can be several times too large, and even a large one may not be real."], "caution": "Some of these results are doubtful; see the notes after them.", "structure": {"cell": {"a": 5.989, "c": 5.53}, "sites": [["Fe", "2a", 0, 0, 0], ["Fe", "8f", 0.25, 0.25, 0.25], ["Zn", "2b", 0, 0, 0.5], ["Al", "4c", 0, 0.5, 0]], "relaxed_in": "r²SCAN", "starting_structure": "a calculated one from the Alexandria database"}, "values": {"magnetic_order": "ferromagnetic", "kind_of_order_is_decided_in_this_method": true, "net_moment_μB_per_formula_unit": 12.15, "magnetisation_T": 1.43, "site_moments_μB": {"Fe1": 2.69, "Fe2": 2.58, "Zn": -0.07, "Al": -0.11}, "spin_polarisation_at_fermi_level_percent": -57, "list_of_orders": [{"order": "parallel spins", "energy_meV_per_magnetic_atom": 0}, {"order": "spins opposed in 1/4 of the Fe1–Fe2 pairs at 2.53 Å, none of the Fe2–Fe2 pairs at 2.77 Å and half at 2.99 Å", "energy_meV_per_magnetic_atom": 69}, {"order": "spins opposed in half of the Fe1–Fe2 pairs at 2.53 Å, none of the Fe2–Fe2 pairs at 2.77 Å and half at 2.99 Å", "energy_meV_per_magnetic_atom": 83}, {"order": "spins opposed in all of the Fe1–Fe2 pairs at 2.53 Å, none of the Fe2–Fe2 pairs at 2.77 Å and none at 2.99 Å", "energy_meV_per_magnetic_atom": 252}]}, "ground_state": {"method": "r²SCAN", "program": "dft", "energy_above_hull_meV_per_atom": 125}, "notes_on_the_results": {"notes": ["By their coarse meshes of k-points, the list's energies can be several meV off.", "The polarisation is averaged over about 0.1 eV, and is negative since it favours the minority spin.", "Started from a learned potential's guess instead, DFT relaxes the crystal into another form, with space group I4/mmm and 12.44 Å³ per atom, which is 81 meV per atom lower, and which the energy above the hull doesn't count. That form is ferromagnetic, with moments of up to 2.63 μB within atomic spheres.", "This is the lowest state found from ten collinear starts. The list's distances and energies, per Fe, are from rougher runs with fewer k-points, on the structure relaxed from parallel spins. With the two compared states relaxed and with the full k-points, the best other state lies 54 meV per Fe higher. The list leaves out further states, from +98 up."]}}